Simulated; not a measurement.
{"film": "amorphous In–Ga–Zn oxide (In:Ga:Zn = 1:2:1)", "defect": "none", "method": "Plane-wave PAW DFT in VASP 6.6.1, with the potentials In_d, Ga_d_GW, Zn, O and H, at 450 eV, in a periodic amorphous cell of about 72 metal atoms, made self-consistent at the one k-point (¼, ¼, ¼). Each run begins with a rough one in PBEsol, which in a charged cell gives a BRMIX warning, as it starts from neutral atoms. Every run is a single point at a structure that r²SCAN relaxed in our DFT code, in a cell that a learned potential had quenched. r²SCAN and LAK are meta-GGAs, and HSE06 is a screened hybrid. A quadrupole coupling, as NMR sees it, is C_Q = eQV_zz/h, where V_zz is the largest principal value in size of the electric field gradient at the nucleus, with the atoms at rest and no spin. η is that tensor's asymmetry, from 0 to 1, and near 1 the sign of C_Q means little. Q is 2.85783 for ²H, −25.58 for ¹⁷O, 772 for ¹¹⁵In, 107 for ⁷¹Ga and 122 for ⁶⁷Zn, in mb (Pyykkö, Mol. Phys. 116, 1328, 2018), the last good to 8%. The cores are frozen, so their polarisation is left out. Semicore r²SCAN frees the s and p shells under the metals' d shells, with their _sv_GW potentials at 520 eV. In, Ga and Zn count as bonded to O within 2.65, 2.35 and 2.5 Å, and to H within 2.45, 2.2 and 2.25, and H to O within 1.3.", "film's_making": "The film is modelled by 8 cubic, periodic and stoichiometric cells of 171 atoms, with no surface and no hydrogen of their own. A learned potential cooled each from a melt, at 10 K/ps from 1,900 to 700 K, at no pressure. r²SCAN relaxed the cells to zero pressure, though a cube keeps a shear stress of about 1 GPa, and aged them: it put a vacancy (neutral, and +2) or a proton at each O, or a hydride beside each metal atom, relaxed, undid that and relaxed again, and kept any form that was over 0.04 eV lower with no O–O or metal–metal bond. A wider search can still find lower ones. A sputtered or ALD film isn't made so, and its structure may differ.", "known_errors": "Against PySCF's r²SCAN with all electrons in 11 small molecules, the gradients at In, Ga and Zn were on average 10 to 12% too small with the usual potentials, and 2 to 4% with semicore ones, which free the next s and p shells. With either they were about 4% too small at O, and 3% too large at H. In four cells of amorphous InGaZnO₄, semicore potentials raised In's by 10%, Ga's by 9% and Zn's by 4%. No value here is corrected for that. In five defects' cells with the usual potentials, a cutoff of 600 eV or four k-points moved an element's in r²SCAN by under 1% on average. No larger cell was tried, and no second code has repeated a film.", "lab_check": "Against seven measured couplings of Zn, Ga and O in crystalline oxides and hydroxides, r²SCAN's median miss was 20%, which misses our bar of 15%, LAK's 20% and HSE06's 18%. r²SCAN's were 20 to 26% too small at three Ga, 43% at the one Zn, and up to 17% too large at three O. With semicore potentials, which we tried afterwards, its median miss was 18%. We found none at In or H, or in a film.", "series": "Quadrupole couplings: perfect cells of amorphous In–Ga–Zn oxide (In:Ga:Zn = 1:2:1)", "cell": {"name": "cell 3", "atoms": "In18 Ga36 Zn18 O99", "side_Å": 12.83, "film's_density_g/cm³": 5.66}, "¹¹⁵In": {"columns": "the atom (and its neighbours), its shortest and longest bonds in Å, C_Q in MHz in r²SCAN, LAK, HSE06 and semicore r²SCAN, and η in r²SCAN", "rows": ["0 (5 O) 2.09 2.24 218 215 228 243 0.67", "1 (5 O) 2.03 2.24 191 189 202 209 0.29", "2 (6 O) 2.10 2.22 -153 -153 -163 -165 0.25", "3 (6 O) 2.10 2.42 96 94 100 -108 0.96", "4 (6 O) 2.09 2.28 131 129 138 147 0.61", "5 (6 O) 2.04 2.38 -335 -335 -354 -360 0.11", "6 (5 O) 2.04 2.28 253 250 267 278 0.52", "7 (5 O) 2.08 2.20 170 169 178 199 0.98", "8 (6 O) 2.10 2.29 95 93 100 102 0.89", "9 (5 O) 2.08 2.18 288 284 303 320 0.39", "10 (6 O) 2.07 2.47 232 229 243 261 0.95", "11 (6 O) 2.09 2.47 -120 -118 -127 137 0.96", "12 (5 O) 2.06 2.25 -300 -296 -318 -316 0.24", "13 (6 O) 2.06 2.47 268 266 279 280 0.88", "14 (6 O) 2.05 2.39 -290 -289 -303 -295 0.50", "15 (6 O) 2.03 2.49 -406 -404 -432 -438 0.61", "16 (6 O) 2.03 2.58 313 309 329 350 0.99", "17 (5 O) 2.08 2.27 -111 -110 -117 118 0.96"], "mean_size_of_C_Q_MHz": {"all": {"r²SCAN": 221, "LAK": 218, "HSE06": 232, "semicore r²SCAN": 240}, "the 7 with 5 O": {"r²SCAN": 219, "LAK": 216, "HSE06": 230, "semicore r²SCAN": 241}, "the 11 with 6 O": {"r²SCAN": 222, "LAK": 220, "HSE06": 234, "semicore r²SCAN": 240}}}, "⁷¹Ga": {"columns": "the atom (and its neighbours), its shortest and longest bonds in Å, C_Q in MHz in r²SCAN, LAK, HSE06 and semicore r²SCAN, and η in r²SCAN", "rows": ["18 (4 O) 1.79 1.90 -29.9 -29.9 -31.2 -32.7 0.92", "19 (4 O) 1.82 1.95 21.4 21.5 22.5 23.4 0.75", "20 (6 O) 1.93 2.09 17.1 17.1 17.6 18.8 0.32", "21 (4 O) 1.85 1.87 12.5 12.4 12.6 13.6 0.90", "22 (4 O) 1.84 1.90 18.7 18.8 19.1 20.5 0.57", "23 (4 O) 1.80 1.93 -22.1 -22.1 -23.2 -23.7 0.85", "24 (5 O) 1.84 2.32 -15.6 -15.7 -16.2 -17.0 0.51", "25 (5 O) 1.83 2.14 -25.4 -25.6 -26.3 -27.7 0.62", "26 (5 O) 1.86 2.00 14.2 14.1 14.5 15.6 0.38", "27 (4 O) 1.81 1.90 -25.9 -26.0 -27.1 -28.2 0.24", "28 (4 O) 1.82 1.89 36.3 36.2 37.3 39.7 0.26", "29 (5 O) 1.85 1.98 12.5 12.5 12.9 13.1 0.92", "30 (4 O) 1.83 1.91 19.1 19.2 19.7 20.7 0.20", "31 (4 O) 1.82 1.85 -12.1 -12.1 -12.8 -13.0 0.72", "32 (4 O) 1.82 1.87 7.0 7.1 7.3 7.7 0.13", "33 (4 O) 1.81 1.87 20.1 20.1 21.0 21.9 0.71", "34 (4 O) 1.80 1.93 16.9 16.9 17.4 18.1 0.78", "35 (4 O) 1.80 1.85 -9.9 -10.0 -10.4 -10.7 0.72", "36 (4 O) 1.83 1.91 22.3 22.4 22.9 24.2 0.23", "37 (5 O) 1.83 2.25 -25.6 -25.8 -26.5 -27.6 0.83", "38 (5 O) 1.90 1.95 22.7 22.8 23.4 24.6 0.22", "39 (5 O) 1.82 2.14 -25.6 -25.8 -26.7 -28.1 0.53", "40 (4 O) 1.79 1.89 19.4 19.5 20.1 20.7 0.58", "41 (4 O) 1.84 1.86 10.6 10.6 10.9 11.8 0.47", "42 (4 O) 1.85 1.91 18.9 18.9 19.6 20.7 0.63", "43 (4 O) 1.82 1.87 -10.2 -10.4 -10.8 -11.3 0.48", "44 (4 O) 1.80 1.85 -11.8 -11.8 -12.3 -12.6 0.26", "45 (4 O) 1.84 1.89 -9.5 -9.6 -9.8 -9.9 0.66", "46 (5 O) 1.86 2.01 7.9 8.1 8.1 8.5 0.55", "47 (5 O) 1.85 2.09 16.1 16.5 16.8 17.3 0.32", "48 (5 O) 1.87 2.00 -10.0 -10.1 -10.3 -11.3 0.73", "49 (4 O) 1.82 1.86 9.8 9.7 -10.1 10.1 0.96", "50 (4 O) 1.83 1.86 10.1 10.0 10.5 10.4 0.32", "51 (4 O) 1.83 1.89 18.7 18.8 19.3 20.9 0.50", "52 (4 O) 1.82 1.94 20.1 20.2 21.0 21.7 0.37", "53 (5 O) 1.84 2.22 18.0 18.2 18.5 19.6 0.26"], "mean_size_of_C_Q_MHz": {"all": {"r²SCAN": 17.3, "LAK": 17.4, "HSE06": 18.0, "semicore r²SCAN": 18.8}, "the 24 with 4 O": {"r²SCAN": 17.2, "LAK": 17.3, "HSE06": 17.9, "semicore r²SCAN": 18.7}, "the 11 with 5 O": {"r²SCAN": 17.6, "LAK": 17.7, "HSE06": 18.2, "semicore r²SCAN": 19.1}}}, "⁶⁷Zn": {"columns": "the atom (and its neighbours), its shortest and longest bonds in Å, C_Q in MHz in r²SCAN, LAK, HSE06 and semicore r²SCAN, and η in r²SCAN", "rows": ["54 (4 O) 1.93 2.10 21.1 21.5 21.6 21.8 0.61", "55 (5 O) 2.01 2.10 17.6 18.1 17.9 17.8 0.20", "56 (5 O) 1.96 2.27 16.4 16.7 16.7 16.4 0.90", "57 (4 O) 1.90 2.14 -24.7 -25.0 -26.1 -25.9 0.91", "58 (3 O) 1.88 1.96 49.9 50.8 50.4 52.1 0.48", "59 (4 O) 1.92 2.17 27.9 28.4 28.6 28.5 0.15", "60 (5 O) 1.99 2.23 19.8 20.2 19.9 21.7 0.58", "61 (4 O) 1.90 2.00 17.1 17.4 17.6 16.8 0.37", "62 (5 O) 1.92 2.37 -18.4 -18.8 -19.0 -19.5 0.76", "63 (4 O) 1.86 2.15 -40.8 -41.0 -42.8 -42.0 0.97", "64 (4 O) 1.94 2.02 -15.7 -15.9 -16.4 -16.7 0.92", "65 (4 O) 1.89 2.09 -19.3 -19.5 -20.3 -20.5 0.79", "66 (4 O) 1.92 2.04 15.7 16.2 16.1 15.9 0.76", "67 (4 O) 1.98 2.03 26.0 26.6 26.3 27.4 0.35", "68 (5 O) 1.94 2.35 -18.0 -18.3 -18.4 -19.0 0.49", "69 (4 O) 1.93 2.05 14.9 15.1 15.3 15.4 0.89", "70 (5 O) 1.97 2.33 23.1 23.7 23.4 24.3 0.56", "71 (4 O) 1.93 2.03 18.4 18.6 18.7 19.8 0.43"], "mean_size_of_C_Q_MHz": {"all": {"r²SCAN": 22.5, "LAK": 22.9, "HSE06": 23.1, "semicore r²SCAN": 23.4}, "the 11 with 4 O": {"r²SCAN": 22.0, "LAK": 22.3, "HSE06": 22.7, "semicore r²SCAN": 22.8}, "the 6 with 5 O": {"r²SCAN": 18.9, "LAK": 19.3, "HSE06": 19.2, "semicore r²SCAN": 19.8}}}, "¹⁷O": {"columns": "the atom (and its neighbours), its shortest and longest bonds in Å, C_Q in MHz in r²SCAN, LAK, HSE06 and semicore r²SCAN, and η in r²SCAN", "rows": ["72 (In3Zn) 2.10 2.20 -2.94 -2.72 -3.15 -2.93 0.14", "73 (Ga3) 1.85 2.01 5.41 5.01 5.68 5.44 0.64", "74 (GaZn2) 1.85 1.97 5.15 4.82 5.30 5.15 0.29", "75 (Ga3) 1.83 1.95 6.93 6.63 7.08 6.95 0.21", "76 (In2GaZn) 1.93 2.32 3.08 2.85 3.29 3.08 0.35", "77 (Ga2Zn) 1.85 1.95 5.11 4.82 5.24 5.11 0.60", "78 (Zn4) 1.88 2.33 2.45 2.35 2.53 2.45 0.69", "79 (Ga2Zn) 1.82 2.05 4.84 4.56 5.02 4.85 0.84", "80 (InGa2Zn) 1.91 2.24 -2.90 -2.84 -2.95 -2.91 0.48", "81 (In2Ga2) 1.86 2.32 2.27 2.21 2.32 2.27 0.72", "82 (In2Ga) 1.83 2.27 3.99 3.70 4.15 4.00 0.13", "83 (In2Ga) 1.84 2.13 4.77 4.38 5.04 4.78 0.92", "84 (InGa2Zn) 1.86 2.37 4.24 4.06 4.31 4.24 0.42", "85 (Ga3) 1.87 2.00 5.80 5.47 5.98 5.82 0.15", "86 (InGa2) 1.83 2.29 5.03 4.75 5.20 5.05 0.57", "87 (InGaZn2) 1.82 2.37 3.61 3.39 3.75 3.62 0.53", "88 (InGa3) 1.86 2.25 4.51 4.28 4.66 4.51 0.11", "89 (Ga3Zn) 1.87 2.15 3.55 3.36 3.70 3.56 0.74", "90 (Ga3Zn) 1.84 2.27 4.15 3.97 4.27 4.17 0.38", "91 (Zn3) 1.89 1.94 3.33 3.10 3.45 3.32 0.43", "92 (Ga3) 1.84 1.93 5.90 5.51 6.12 5.93 0.45", "93 (Ga2Zn) 1.80 1.95 5.19 4.83 5.37 5.20 0.30", "94 (InGa2) 1.81 2.38 5.78 5.47 5.93 5.79 0.32", "95 (InGa2) 1.81 2.19 5.58 5.17 5.82 5.60 0.39", "96 (In2GaZn) 1.84 2.47 -2.87 -2.73 -3.02 -2.87 0.97", "97 (In2Ga) 1.86 2.17 3.75 3.54 3.89 3.76 0.47", "98 (InGaZn2) 1.91 2.27 3.57 3.33 3.77 3.58 0.24", "99 (Ga3) 1.82 2.06 5.36 5.04 5.50 5.37 0.46", "100 (InGa2) 1.84 2.24 5.52 5.12 5.77 5.54 0.17", "101 (InGaZn) 1.92 2.05 4.05 3.75 4.25 4.05 0.45", "102 (InGa2) 1.85 2.19 -4.75 -4.56 -4.88 -4.75 0.67", "103 (InGa2Zn) 1.85 2.49 2.22 2.06 2.31 2.22 0.69", "104 (InGa2) 1.80 2.11 4.72 4.38 4.91 4.74 0.69", "105 (GaZn3) 1.86 2.17 1.75 1.69 1.80 1.75 0.87", "106 (InGa2Zn) 1.84 2.25 2.51 2.42 2.57 2.50 0.79", "107 (In2Ga) 1.90 2.25 4.81 4.51 5.03 4.81 0.37", "108 (In2Ga2) 1.93 2.33 2.00 -1.92 2.11 1.99 0.94", "109 (InGa2) 1.83 2.13 3.44 3.21 3.62 3.45 0.64", "110 (In2Ga) 1.82 2.08 4.92 4.58 5.16 4.92 0.20", "111 (Ga2Zn) 1.82 1.97 5.34 5.09 5.44 5.34 0.47", "112 (GaZn2) 1.83 1.98 -3.12 -2.87 -3.32 -3.13 0.59", "113 (InGa2) 1.85 2.08 4.83 4.45 5.09 4.84 0.65", "114 (In2GaZn) 1.90 2.47 2.38 2.16 2.48 2.37 0.31", "115 (InGaZn2) 1.98 2.42 -2.68 -2.60 -2.78 -2.69 0.63", "116 (In2Zn2) 2.06 2.14 1.83 1.71 1.95 1.83 0.71", "117 (InGaZn) 1.82 2.09 5.92 5.59 6.12 5.92 0.51", "118 (InGaZn) 1.84 2.10 5.47 5.11 5.67 5.47 0.40", "119 (Ga3) 1.84 1.93 4.53 4.25 4.71 4.55 0.41", "120 (InGaZn) 1.82 2.10 4.58 4.30 4.72 4.58 0.66", "121 (In4) 2.05 2.28 1.96 1.78 2.09 1.94 0.36", "122 (Ga3) 1.89 1.98 4.47 4.22 4.62 4.48 0.34", "123 (In3Ga) 1.95 2.22 1.58 1.62 1.52 1.58 0.34", "124 (Ga2Zn) 1.87 2.03 4.71 4.43 4.83 4.71 0.43", "125 (Ga2Zn) 1.79 2.01 4.98 4.60 5.17 4.98 0.65", "126 (InGa2) 1.84 2.14 4.75 4.33 5.02 4.77 0.64", "127 (In2Ga) 1.79 2.21 3.95 3.67 4.13 3.96 0.89", "128 (InGa2) 1.84 2.19 5.49 5.13 5.71 5.51 0.67", "129 (Ga2Zn) 1.86 1.96 5.04 4.74 5.23 5.06 0.55", "130 (In3Zn) 1.92 2.39 1.91 -1.90 1.97 1.89 0.96", "131 (InGaZn2) 1.88 2.35 1.60 1.55 1.61 1.60 0.78", "132 (InGa2) 1.84 2.27 4.38 4.06 4.58 4.39 0.26", "133 (InGa2) 1.83 2.16 5.31 5.01 5.49 5.32 0.45", "134 (InGa2) 1.84 2.08 6.64 6.27 6.83 6.65 0.12", "135 (InGa3) 1.84 2.39 3.06 2.93 3.12 3.05 0.77", "136 (InGa2) 1.83 2.18 5.25 4.85 5.51 5.27 0.30", "137 (In2Ga) 1.93 2.04 6.03 5.57 6.31 6.03 0.91", "138 (InGa3) 1.91 2.58 4.77 4.62 4.84 4.77 0.33", "139 (In2Ga) 1.83 2.20 4.24 3.93 4.49 4.25 0.62", "140 (InGa2Zn) 1.89 2.29 0.67 0.64 0.78 0.68 0.90", "141 (In3Zn) 2.05 2.26 -2.71 -2.50 -2.87 -2.68 0.48", "142 (InGaZn) 1.83 2.14 4.78 4.45 4.98 4.79 0.75", "143 (InGa2) 1.86 2.06 5.48 5.06 5.71 5.49 0.69", "144 (InGaZn2) 1.90 2.19 -2.24 -2.20 -2.25 -2.24 0.76", "145 (InGa2) 1.85 2.13 4.38 4.12 4.55 4.38 0.85", "146 (InGaZn) 1.86 2.24 4.97 4.74 5.12 4.96 0.69", "147 (GaZn2) 1.82 2.04 4.38 4.14 4.48 4.39 0.91", "148 (InGaZn) 1.87 2.03 4.64 4.25 4.88 4.64 0.77", "149 (Ga2Zn) 1.85 1.96 6.13 5.79 6.28 6.15 0.56", "150 (InGa2Zn) 1.95 2.16 2.40 2.33 2.47 2.41 0.39", "151 (In2Zn2) 1.99 2.23 -2.45 -2.41 -2.55 -2.45 0.59", "152 (In2GaZn) 1.92 2.22 1.39 1.40 1.39 1.38 0.65", "153 (InGa2) 1.87 2.09 4.97 4.65 5.19 4.98 0.38", "154 (Ga3) 1.82 2.00 5.52 5.15 5.73 5.53 0.23", "155 (InGaZn) 1.80 2.06 5.23 4.82 5.44 5.23 0.14", "156 (In2GaZn) 1.91 2.29 -3.96 -3.89 -3.96 -3.96 0.67", "157 (Ga2Zn2) 1.89 2.17 4.34 4.18 4.46 4.36 0.73", "158 (Ga3) 1.86 2.03 5.73 5.39 5.92 5.74 0.21", "159 (Ga2Zn) 1.84 1.98 5.04 4.78 5.21 5.05 0.06", "160 (In2Zn2) 1.96 2.19 1.44 1.43 1.45 1.42 0.90", "161 (Ga2Zn) 1.80 2.02 4.96 4.64 5.12 4.97 0.48", "162 (InGaZn) 1.92 2.03 3.58 3.32 3.76 3.59 0.44", "163 (InGaZn) 1.81 2.25 4.22 -3.95 -4.41 4.24 0.99", "164 (In2Ga) 1.94 2.14 3.00 2.85 3.11 3.00 0.76", "165 (InZn3) 1.94 2.15 -1.59 -1.55 -1.60 -1.57 0.45", "166 (In2Ga2) 1.90 2.47 3.27 3.09 3.38 3.27 0.53", "167 (InGaZn2) 1.95 2.15 2.32 2.10 2.46 2.32 0.31", "168 (Ga2Zn) 1.82 2.02 4.85 4.52 5.05 4.86 0.89", "169 (InGa2Zn) 1.88 2.28 1.25 1.17 1.33 1.26 0.61", "170 (InGa2) 1.85 2.28 -3.07 -2.88 -3.17 -3.08 0.70"], "mean_size_of_C_Q_MHz": {"all": {"r²SCAN": 4.03, "LAK": 3.79, "HSE06": 4.17, "semicore r²SCAN": 4.03}, "the 61 with 3 metals": {"r²SCAN": 4.89, "LAK": 4.57, "HSE06": 5.07, "semicore r²SCAN": 4.9}, "the 38 with 4 metals": {"r²SCAN": 2.64, "LAK": 2.52, "HSE06": 2.73, "semicore r²SCAN": 2.64}}}, "run_times": ["r²SCAN ground state, with core levels and field gradients, in VASP (171 atoms): 829 s on 16 vCPUs (Intel Xeon).", "LAK ground state, with core levels and field gradients, in VASP (171 atoms): 876 s on 16 vCPUs (Intel Xeon).", "HSE06 ground state, with core levels and field gradients, in VASP (171 atoms): 4,460 s on 16 vCPUs (Intel Xeon).", "semicore r²SCAN ground state, with core levels and field gradients, in VASP (171 atoms): 2,139 s on 16 vCPUs (Intel Xeon)."]}